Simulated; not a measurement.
{"formula": "MgGeO3", "space_group": "R-3", "property": "infrared spectrum", "method": {"name": "r²SCAN, from the harmonic vibrations at Γ and the Born charges", "program": "dft", "known_error": "In our tests of r²SCAN on 200 measured infrared and Raman lines of 41 crystals, half of the frequencies were within 1.6% and nine in ten within 7%, soft ones worst, but no intensity was compared with a measurement."}, "notes": ["By symmetry, the optical modes are 5Ag + 5Eg, seen in Raman spectra alone; and 4Au + 4Eu, seen in infrared spectra alone.", "The lines are at their harmonic, transverse frequencies. Stability away from Γ wasn't calculated. Only some are described one by one, mostly the strongest. Intensities are areas, averaged over directions and for a mole of the formula as it's written. A relative one has the largest as 100, and is null where symmetry forbids the line. Brackets give the direction of the field that is absorbed. Only the main shares of the kinetic energy are given. A line with no motion named may still stretch bonds.", "The remaining notes are on the crystal's structure and ground state.", "The measured crystal that matches it was made under high pressure, and may be only metastable at normal pressure.", "A real form can lie above another if it is made at high pressure or temperature. DFT can also misrank two forms, as r²SCAN puts rutile above anatase, and hcp Co above bcc.", "The gap in r²SCAN is typically 20 to 30% too narrow, by our tests."], "caution": "Some of these results are doubtful; see the notes after them.", "structure": {"cell": {"a": 4.943, "c": 13.749}, "sites": [["Mg", "6c", 0, 0, 0.1415], ["Ge", "6c", 0, 0, 0.3463], ["O", "18f", 0.0175, 0.3759, 0.9227]], "relaxed_in": "r²SCAN", "starting_structure": "a measured one from the Crystallography Open Database"}, "values": {"infrared_active_lines": 8, "strongest_line_cm-1": 511, "its_intensity_km_per_mol": 1123, "total_intensity_km_per_mol": 3370, "highest_polar_longitudinal_frequency_cm-1": 758, "lines": [{"frequency_cm-1": 204, "symmetry": "Ag", "relative_intensity": null, "raman_active": true, "kinetic_energy": "Ge 87%"}, {"frequency_cm-1": 311, "symmetry": "Au (∥ c)", "relative_intensity": 42, "raman_active": false, "kinetic_energy": "O 51%, Mg 49%"}, {"frequency_cm-1": 370, "symmetry": "Eu (⊥ c)", "relative_intensity": 100, "raman_active": false, "kinetic_energy": "O 77%, Mg 16%"}, {"frequency_cm-1": 511, "symmetry": "Eu (⊥ c)", "relative_intensity": 100, "raman_active": false, "kinetic_energy": "O 86%", "motion": "stretches Ge–O"}, {"frequency_cm-1": 531, "symmetry": "Au (∥ c)", "relative_intensity": 41, "raman_active": false, "kinetic_energy": "O 69%, Ge 30%", "motion": "stretches Ge–O"}, {"frequency_cm-1": 588, "symmetry": "Eu (⊥ c)", "relative_intensity": 10, "raman_active": false, "kinetic_energy": "O 96%", "motion": "stretches Ge–O"}, {"frequency_cm-1": 671, "symmetry": "Au (∥ c)", "relative_intensity": 4, "raman_active": false, "kinetic_energy": "O 98%", "motion": "stretches Ge–O"}, {"frequency_cm-1": 714, "symmetry": "Ag", "relative_intensity": null, "raman_active": true, "kinetic_energy": "O 99%", "motion": "stretches Ge–O"}], "all_absorbing_lines_cm-1": [291, 311, 370, 447, 511, 531, 588, 671], "their_relative_intensities": [1, 42, 100, 2, 100, 41, 10, 4]}, "measured": ["The measured highest zone-centre phonon that isn't an LO mode is 722 cm⁻¹, by Raman and infrared spectroscopy, on a polycrystal (Ross and Navrotsky, American Mineralogist, 1988).", "A measured frequency includes anharmonicity, which a harmonic one leaves out, and a mode that the measurement doesn't see can lie higher."], "ground_state": {"method": "r²SCAN", "program": "dft", "energy_above_hull_meV_per_atom": 9, "magnetic_order": "none"}, "notes_on_the_results": {"notes": ["The second strongest line, at 370 cm⁻¹, is 100% as strong as the strongest, so a small error could make them change places.", "The Born charges, as means over directions and each element's atoms, are 2.19 for Mg, 3.74 for Ge and −1.98 for O.", "The remaining notes are on the crystal's structure and ground state.", "The crystal lies 9 meV per atom above another structure of this formula, a measured one (COD 9000963) in space group C2/c."]}, "run_times": {"this_property": ["r²SCAN DFPT Γ-point phonons, permittivity and Born charges with their ground state (10 atoms, 100 k-points, 144-point k-mesh for the field's response in a reduced basis): 70 s on 16 vCPUs (AMD EPYC)."]}}